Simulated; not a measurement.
{"formula": "LaMn6Sn4Ge2", "space_group": "P6/mmm", "property": "Bader charges", "method": {"name": "r²SCAN, with Bader's analysis of the density", "program": "our DFT code", "known_error": "In our tests on over 100 crystals, our DFT code's and VASP's mean charges of an element differed by 0.01 e in the median, and by about 0.3 e at most, in perchlorates, where our DFT code's match a calculation with all the electrons."}, "notes": ["Sites are numbered by element in the order of the structure's list, and are given only where an element's atoms differ by 0.05 e or more.", "A Bader charge is not an oxidation state: in a salt it's usually smaller, and in an alloy it also counts how the atoms share the space.", "Our own script averages the atoms' charges, and gives any maximum of the density on a bond between two like atoms of a non-metal or metalloid to those atoms.", "Electrons between the atoms, as in an electride, count as an atom's unless the density has a maximum there.", "The values leave out spin–orbit coupling.", "The remaining notes are on the crystal's structure and ground state.", "r²SCAN puts grey tin, the reference for Sn, about 0.1 eV per atom too far below white tin, the metal (against the real difference in Mehl et al., arXiv:2010.07168). So a metal's formation energy can be about 0.1 eV too high for each Sn atom, as our fit to measured intermetallics also finds, with a wide scatter. That changes its energy above the hull only where elemental Sn is a competing phase.", "r²SCAN can give a metal moments that are too large, or that the real one lacks, and can choose the wrong order.", "r²SCAN's large moments on Mn made several metals' volumes over 5% too large in our tests."], "structure": {"cell": {"a": 5.724, "c": 8.89}, "sites": [["La", "1a", 0, 0, 0], ["Mn", "6i", 0.5, 0, 0.2305], ["Sn", "2d", "1/3", "2/3", 0.5], ["Sn", "2e", 0, 0, 0.3418], ["Ge", "2c", "1/3", "2/3", 0]], "relaxed_in": "r²SCAN", "starting_structure": "a guess, made by putting other elements into another crystal's structure, and relaxing or resizing it with learned potentials"}, "values": {"mean_charges_e": {"La": 1.37, "Mn": 0.39, "Sn": -0.41, "Ge": -1.04}, "charges_of_unlike_sites_e": {"Sn1": -0.36, "Sn2": -0.47}, "mean_basin_volumes_Å3": {"La": 21.4, "Mn": 14.3, "Sn": 25.3, "Ge": 21.8}}, "ground_state": {"method": "r²SCAN", "program": "our DFT code", "energy_above_hull_meV_per_atom": 53, "magnetic_order": "ferromagnetic"}, "run_times": {"this_property": ["Our DFT code, r²SCAN single point with Bader charges (13 atoms, 486 k-points, spin-polarised): 57 s on 16 vCPUs (Intel Xeon)."]}}